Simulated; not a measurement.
{"formula": "NaBrO3", "space_group": "P2_13", "property": "relaxed structure and ground state", "method": {"name": "r²SCAN+D4", "program": "dft", "in_general": "The crystal is relaxed with density functional theory in a plane-wave PAW code, using r²SCAN+D4, with spin. That is r²SCAN, a meta-GGA functional, with the D4 correction for dispersion forces. DFT starts from a learned potential's guess (PET-MAD or PET-OMat) where that lies near the starting structure, and from the starting structure too where the guess goes far. A few collinear magnetic orders are tried wherever a moment survives, and the relaxation keeps the starting symmetry unless such an order lowers it. All this is at 0 K, for perfectly ordered crystals, without zero-point energy, spin–orbit coupling or a Hubbard U. D4 adds an attraction between pairs of atoms, whose strength goes by their elements, their numbers of neighbours and their estimated charges, and a term for triples. For many elements the pairs' strength can change abruptly with the number of neighbours, which put steps of up to 40 meV per atom in the energies of their measured crystals as we scaled the cells. Such steps turned up with Be, Na, Mg, K, Ca, Cr, Mn, Fe, Co, Ni, Rb, Sr, Tc, Ru, Pd, In, Sn, Cs, Ba, Eu, Re, Os, Tl and Pb, though seldom with some of them. Smaller ones, of up to about 7 meV per atom, also turned up with some of the other elements, most often Mo and W."}, "notes": ["The dispersion term of r²SCAN+D4 can change abruptly with an atom's number of neighbours. As we scaled measured crystals' cells, this put steps of up to 18 meV per atom in the energies of some with Na. We didn't check this crystal or its elements' references for such a step. One could make its cell and energy wrong."], "structure": {"cell": {"a": 6.633}, "sites": [["Na", "4a", 0.0775, 0.0775, 0.0775], ["Br", "4a", 0.4033, 0.4033, 0.4033], ["O", "12b", 0.0057, 0.2156, 0.401]], "relaxed_in": "r²SCAN+D4", "starting_structure": "a measured one from the Crystallography Open Database", "before_relaxation": {"space_group": "P2_13", "cell": {"a": 6.707}, "sites": [["Na", "4a", 0.0775, 0.0775, 0.0775], ["Br", "4a", 0.4067, 0.4067, 0.4067], ["O", "12b", 0.0085, 0.2118, 0.4036]]}}, "values": {"volume_Å3_per_atom": 14.59, "density_g_per_cm3": 3.43, "formation_energy_eV_per_atom": -0.643, "band_gap_eV": 5.17, "least_direct_gap_eV": 5.17, "magnetic_order": "none"}, "measured": ["Measured at an unlisted temperature: a = 6.707 Å (Abrahams and Bernstein, Acta Crystallographica B 33, 3601, 1977; COD 2106225). The relaxed volume is 3.3% smaller. In the measured cell, the relaxed fractional coordinates put every atom within 0.04 Å of its measured place."], "notes_on_the_results": {"notes": ["Relaxed NaBrO₃: space group P2_13, 20 atoms in the primitive cell, 14.59 Å³ per atom, 3.43 g/cm³", "Neighbours: Na has 6 O (3 at 2.38 and 3 at 2.47 Å) [NaO₆ octahedron, angles 81 to 106°]. Br has 3 O at 1.66 Å [BrO₃ trigonal pyramid]. O has 1 Br at 1.66 Å and 2 Na at 2.38 and 2.47 Å.", "Formation energy: −0.643 eV per atom, from bcc Na (space group Im-3m), solid Br₂ (space group Cmce) and O₂ molecules.", "Magnetism: no moments survive from a start with parallel spins.", "Band gap (r²SCAN+D4): 5.17 eV, direct, at a point near k = (0.4, 0, 0). Here k is in the reciprocal axes of the conventional cell."]}, "run_times": {"this_calculation": ["r²SCAN+D4 single point, 2 runs (20 atoms): 7 s (128 k-points) and 22 s (32 k-points, spin-polarised) on 4 vCPUs (AMD EPYC).", "r²SCAN+D4 relaxation (20 atoms, 32 k-points, 6 steps): 33 s on 4 vCPUs (AMD EPYC).", "r²SCAN+D4 single point with band energies, 3 runs (20 atoms, 32 k-points): from 6 s (bands at 7 k-points) to 21 s (bands at 22 k-points) on 4 vCPUs (AMD EPYC), summing to 45 s.", "Together these used 7.1 vCPU-minutes."]}}